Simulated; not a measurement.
{"formula": "KCaF3", "space_group": "Pnma", "property": "point defect", "of": {"defect": "interstitial Ca"}, "method": {"name": "r²SCAN supercell at one k-point, searched from several starting structures in PBEsol, corrected for its size, and set against HSE06's band edges", "program": "VASP 6.6.1, with our DFT code for the band edges and the permittivity, and pydefect 0.10.1 for the correction"}, "notes": ["Charges from +2 to 0 were calculated, in a supercell of 80 atoms whose images lie 12.2 Å apart. There, at one mean-value k-point, away from Γ, VASP relaxed seven defect structures with PBEsol, and then, with r²SCAN, the best at each charge that the defect held. A relaxation stops, often at its first step in the second functional, once it is predicted to gain under 4 meV more in the first or 8 meV in the second, and that gain is counted. One that runs out of steps may have up to 50 meV left. The size correction (after Kumagai and Oba) uses a static permittivity of 7.2 to 10.0 by axis.", "The remaining notes are on the crystal's structure and ground state.", "The gap of a halide in r²SCAN is typically 25 to 35% too narrow, by our tests."], "caution": "Some of these results are doubtful; see the notes after them.", "structure": {"cell": {"a": 6.227, "b": 8.697, "c": 6.113}, "sites": [["K", "4c", 0.0422, 0.25, 0.4891], ["Ca", "4a", 0, 0, 0], ["F", "4c", 0.4719, 0.25, 0.5831], ["F", "8d", 0.2096, 0.5443, 0.708]], "relaxed_in": "r²SCAN", "starting_structure": "a calculated one from the Materials Project"}, "values": {"host_band_gap_eV": 8.96, "stable_charges": [2, 1, 0], "further_charges_may_be_stable": true, "transition_levels": [{"charges": "+2/+1", "above_valence_band_eV": 7.96, "below_conduction_band_eV": 1.01}, {"charges": "+1/0", "above_valence_band_eV": 8.02, "below_conduction_band_eV": 0.94}], "formation_energy_with_fermi_level_at_valence_band_top_eV": {"+2": -11.06, "+1": -3.11, "0": 4.92}, "formation_energy_with_fermi_level_in_mid_gap_eV": -2.1, "growth_for_these_energies": {"favours_the_defect": "most", "chemical_potentials_from_elements_at_0_K_eV": {"Ca": -1.02}, "in_equilibrium_with": ["elemental K", "solid CaF₂ from the Materials Project", "solid KF from the Materials Project"]}, "opposite_growth": {"chemical_potentials_from_elements_at_0_K_eV": {"Ca": -10.55}, "in_equilibrium_with": ["F₂ gas at 1000 K and 1 bar", "solid CaF₂ from the Materials Project"], "adds_to_formation_energy_eV": 9.53}, "unpaired_electrons": {"+2": 0, "+1": 1, "0": 0}, "capture_of_a_carrier": {"charge_before": 1, "captures": "hole", "zero_phonon_line_eV": 7.96, "relaxation_energy_eV": 1.75, "mean_phonon_energy_meV": null, "huang_rhys_factor": null, "classical_barrier_to_nonradiative_capture_eV": null, "emission_peak_if_radiative_eV": 6.2, "emission_width_at_300_K_eV": 0.76}}, "ground_state": {"method": "r²SCAN", "program": "our DFT code", "energy_above_hull_meV_per_atom": 1, "magnetic_order": "none"}, "notes_on_the_results": {"notes": ["Aligned by the mean electrostatic potential, HSE06's valence-band top lies 1.04 eV below r²SCAN's, and its conduction-band bottom 0.26 eV above r²SCAN's, whose gap is 7.66 eV with the supercell's settings. Unless it is said below, a deep level stays put while those edges move, so its depth changes by that edge's shift.", "At a charge of +2, it has 6 F at 2.20 to 2.31 Å, and one K atom has moved 1.0 Å away from it. At a charge of +1, with one unpaired electron and 60% of the atoms' spin on one Ca and one K, it has 6 F at 2.28 to 2.43 Å, and one K atom has moved 1.3 Å away from it. At a charge of 0, it has 4 F at 2.21 to 2.37 Å, and one K atom has moved 2.5 Å away from it.", "These energies put the crystal 1 meV per atom above its competing phases of other formulas, which is within the functional's error, so it is taken as level with them, which narrows the chemical potentials' range or fixes them. From its element at 0 K, whatever else that would form, it costs 1.02 eV less.", "At a charge of +1 the defect can capture a hole from the valence-band top, which frees 7.96 eV. The atoms then rearrange, by 32.9 amu^½ Å in mass-weighted distance, and give 1.75 eV to phonons, so the emission peaks at 6.20 eV. Of that relaxation, 0.61 eV is the correction for the cell's size, mostly for the ions' polarisation beyond it. The motion and its forces are only those within the cell. An atom moves by 1.5 Å or more, so that distance is too long if a like site lies nearer. By the forces that set off that motion, the phonons' mean energy is 34 meV, and so the Huang–Rhys factor is 52. That makes the band 0.57 eV wide at half its height in the cold, and 0.76 eV at 300 K. The two states' parabolas cross 5.5 eV up, which is the classical barrier to capture without light. Any error in HSE06's gap passes into these energies. One pair of parabolas doesn't describe so long a move, so the phonons' energy, the Huang–Rhys factor and the barrier can't be trusted. The hole is taken from its band's edge, though by this method it first traps itself in this crystal, by 1.85 eV, which would lower the zero-phonon line by as much. In our tests in GaN, this method's emission peaks were 0.15 to 0.9 eV too low.", "No run was made at a negative charge, since the search stops where PBEsol shows no level of the defect's own for more electrons, so such a state isn't ruled out.", "F₂ is taken as no richer than at 1000 K and 1 bar, and all else is at 0 K. With the Fermi level less than 5.53 eV above the valence-band top its energy is below zero, so it would form until it had pushed the Fermi level back.", "The charge +1 is stable by only 0.03 eV, which is within this method's error, so it may not be stable at all. Only its likeliest places were calculated, so a lower one may have been missed. At a charge of 0 it has pushed one K so far that it may have taken that atom's site, and left that atom as the interstitial. The two may then cost less apart. Only the nearest neighbours are listed, so longer bonds may be left out. HSE06 often makes so wide a gap too narrow, by a few tenths of an eV or, in the widest, by over 2 eV, so levels may lie further from one edge or both than is given, and one just inside the true gap may be missed. The edges' error also passes into the formation energies of charged states, and of those with a shallow or localised carrier.", "The remaining notes are on the crystal's structure and ground state.", "Learned potentials relaxed some other structures of this formula and put them higher, and DFT didn't calculate them, so one may still be lower."], "on_the_method": {"known_error": "This sort of defect wasn't checked systematically, but donors' levels deeper than 0.1 eV were 0.4 eV from measured ones on average, and anion vacancies' 0.6 eV; formation energies were 0.5 eV off for Schottky and Frenkel pairs, nearly all in halides, and a like calculation of neutral oxygen vacancies was 0.8 eV off."}}, "run_times": {"this_property": ["Our DFT code, r²SCAN single point (20 atoms, 36 k-points): 8 s on 4 vCPUs (AMD EPYC).", "Our DFT code, HSE06 single point with band energies (20 atoms, 3×3×3 k-mesh, bands at 2 k-points): 80 s on 16 vCPUs (AMD EPYC).", "Our DFT code, r²SCAN single point with band energies (20 atoms, 64 k-points, bands at 4 k-points): 18 s on 4 vCPUs (AMD EPYC).", "Our DFT code, r²SCAN DFPT Γ-point phonons, permittivity and Born charges with their ground state (20 atoms, 36 k-points, further k-points of its own for the field's response): 34 s on 16 vCPUs (AMD EPYC).", "pydefect, finite-size charge corrections, 9 runs: 2 to 3 s each on 4 vCPUs, summing to 20 s.", "Its runs, timed or not, include those on the perfect crystal, and any on an element, but not those behind its hull of competing phases."]}}